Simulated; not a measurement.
{"material": "amorphous Sb₅₅In₁₃Se₃₂", "nominal_atomic_percent": {"In": 13.0, "Sb": 55.0, "Se": 32.0}, "how_its_cells_were_made": "A learned potential (a NEP) cooled 6 melts of about 100 atoms (starting temperature 1200 K) at 2.1 K/ps, under 0.3 GPa, and another, PET-MAD, annealed them. VASP, in r²SCAN+rVV10 without spin, then relaxed each glass's atoms and volume at 0 K. The melts were cooled under a load, which was chosen to bring six trial glasses near their measured densities. So fast a quench leaves more disorder than a real glass has, and the composition may really crystallise or unmix.", "remarks": ["Some of these results are doubtful; see the notes after them."], "cells": 5, "density": {"method": "The volume that VASP's r²SCAN+rVV10 gave after the learned potential's quench.", "known_error": "It was about 4% under the measured density in 32 chalcogenide glasses and films.", "g_per_cm3": 5.87}, "thermal_conductivity": {"method": "Calculated by the harmonic theory of Allen and Feldman, in r²SCAN+rVV10 without spin, by our plane-wave PAW DFT code. That relaxed each cell's atoms again at its volume, to 0.003 eV/Å, and found its force constants by perturbation theory, at 300 eV and Γ. They were interpolated to 4×4×4 wavevectors. The long-ranged forces of the Born charges are left out in every cell, where the filled and empty levels at that k-point, which may be a defect's, lie within 0.5 eV, and the levels there are smeared by 0.05 eV. A mode's diffusivity sums its couplings to the others by the heat flux, and we gave that sum's delta function a Gaussian's standard deviation of 0.32 to 0.34 meV, which is four spacings of the lower half of the modes. The modes have Bose–Einstein statistics, and the structure is frozen at every temperature. Anharmonicity, the long free paths of sound waves, any electrons' heat and a film's interfaces are left out.", "known_error": "It usually reads low, and it failed its check on changes. For about 35 chalcogenide glasses and films at room temperature, it gave a median of about 0.75 of the measured value, and 0.6 to 1.15 for eight in ten. Most bulk selenides read about 0.7, as did Ge₂Sb₂Te₅, the best-measured film, while one laboratory's films and two Te-rich glasses mostly read high. It followed the changes among bulk Ge–Ga–Se glasses, but among like tellurides it did worse than assuming none. Other temperatures are unchecked, and many such glasses soften or crystallise below 600 K.", "numerical_tests": "In tests on about ten chalcogenide cells, another k-point moved the value at 300 K by up to 4%, and the recommended 500 eV by about 1% at most. Leaving out the Born charges' forces lowered it by 2 to 6%. VASP's force constants, with our own sum, gave 7% more in one cell. Twice the atoms moved GeSe₂'s by −1 ± 3%.", "at_300_k_w_per_m_k": 0.18, "its_standard_error_over_the_cells": 0.002, "by_cell_at_300_k_w_per_m_k": {"1": 0.178, "2": 0.184, "3": 0.176, "4": 0.179, "5": 0.184}, "thermal_diffusivity_at_300_k_mm2_per_s": 0.135, "by_temperature_w_per_m_k": {"100 K": 0.166, "150 K": 0.174, "200 K": 0.178, "250 K": 0.179, "300 K": 0.18, "400 K": 0.181, "500 K": 0.182, "600 K": 0.182}}, "minimum_thermal_conductivity": {"method": "Cahill and Pohl's formula, for comparison, with the speeds of sound from Voigt's averages of VASP's r²SCAN+rVV10 elastic constants. For those a learned potential proposed how the ions follow a strain.", "known_error": "It reads high. For about 35 chalcogenides, the value at 300 K was a median 1.3 times the measured one, and 1.1 to 2.1 for eight in ten. Such cells' Young's moduli average about 14% under the measured ones, so the speeds are probably a little low.", "longitudinal_and_transverse_speeds_km_per_s": [2.65, 1.48], "at_300_k_w_per_m_k": 0.32, "at_high_temperature_w_per_m_k": 0.32}, "thermodynamics": {"method": "Our harmonic sums over the same r²SCAN+rVV10 modes of our DFT code, at constant volume.", "known_error": "They weren't checked against measurements. They leave out anharmonicity, expansion, the glass transition and the configurational entropy.", "heat_capacity_j_per_g_k": {"100 K": 0.187, "150 K": 0.209, "200 K": 0.219, "250 K": 0.224, "300 K": 0.226, "400 K": 0.229, "500 K": 0.23, "600 K": 0.231}, "vibrational_entropy_at_300_k_j_per_k_and_mole_of_atoms": 46.3, "zero_point_energy_mev_per_atom": 19.9}, "vibrations": {"method": "Our sums over the same harmonic r²SCAN+rVV10 modes and Allen–Feldman diffusivities of our DFT code, with the cells pooled. A participation ratio is 1 where all atoms share a mode's energy equally.", "known_error": "They weren't checked against measurements. In four cells of various glasses, VASP's wavenumbers agreed within about 5 cm⁻¹ (root mean square). So small a cell describes the lowest band poorly, and overstates a localised mode's participation ratio.", "columns": ["per cent of the modes", "their mean diffusivity in mm²/s", "per cent of the conductivity at 300 K", "their mean participation ratio at Γ"], "by_wavenumber_per_cm": {"0 to 20": [2.1, 0.576, 9.2, 0.38], "20 to 40": [10.3, 0.307, 23.9, 0.49], "40 to 60": [15.0, 0.219, 24.8, 0.51], "60 to 80": [13.0, 0.172, 16.8, 0.47], "80 to 100": [9.7, 0.116, 8.4, 0.36], "100 to 120": [6.0, 0.074, 3.3, 0.22], "120 to 140": [8.5, 0.056, 3.5, 0.24], "140 to 160": [13.8, 0.053, 5.3, 0.27], "160 to 180": [10.6, 0.042, 3.2, 0.23], "180 to 200": [6.4, 0.028, 1.3, 0.14], "200 to 220": [4.1, 0.014, 0.4, 0.08], "220 to 240": [0.5, 0.002, 0.0, 0.03], "240 to 260": [0.1, 0.0, 0.0, 0.03]}}, "notes_on_the_results": {"remarks": ["5 of the 6 melts showed Bragg peaks at first, and ended amorphous only when cooled again, faster.", "1 of the 6 melts ended with crystallites or stacked layers, and is left out."]}, "run_times": ["r²SCAN+rVV10 relaxation, perturbation theory and Allen–Feldman sums in our DFT code, 5 runs (100 atoms): 803 to 1,012 s each on 16 vCPUs (AMD EPYC)."]}